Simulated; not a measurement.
{"formula": "CoGa2O4", "space_group": "Imma", "property": "the electronic and static permittivities, Born charges and optical vibrations at Γ", "method": {"name": "the dielectric response, starting from the crystal as relaxed in r²SCAN+rVV10", "program": "our DFT code", "run_in": "PBEsol+U", "as_run": ["Perturbation theory here doesn't take r²SCAN+rVV10 with spin, so the crystal was relaxed again in PBEsol+U, with a U of 3.32 eV on Co. Its cell is then 1.1% larger, and its gap on the k-mesh is 1.04 eV."], "in_general": "Perturbation theory gives the electronic permittivity and Born charges, without dispersion corrections. Where it can't take the ground state's functional, the crystal is relaxed in another. Harmonic vibrations give the ions' part. Against measurements, r²SCAN's electronic permittivity was typically 5% off (HSE06's 2%), at worst 31% high or 66% low, and the top frequency 3%. Across 120 crystals, r²SCAN's static permittivity was typically 4% off below 20, and 21% above. Our DFT code gives the electrons' response and force constants. A repeat uses VASP. Our own scripts take slopes where VASP gives only forces or Berry phases, impose symmetry and sum rules, find the modes, and apply Gonze and Lee's formulas.", "caveats": ["In our tests on other crystals, without a U, PBEsol's electronic permittivity was typically 10% above measurement, and more at narrow gaps.", "The real crystal is a cubic spinel with somewhat over half its Co on octahedral sites, mixed with Ga, and the rest on tetrahedral ones. This is an ordered model with all of it on octahedral sites, in Imma, whose a and b axes lie at 45° to the cube's."]}, "notes": ["Our DFT code calculated the response to a field and the vibrations at Γ by perturbation theory in PBEsol+U, for the relaxed crystal, in its magnetic order."], "values": {"electronic_permittivity": 4.69, "static_permittivity": 11.4, "refractive_index": 2.167, "birefringence": 0.032, "lowest_optical_vibration_at_Γ_in_cm⁻¹": 136, "highest_vibration_at_Γ_without_the_longitudinal_shift_in_cm⁻¹": 688, "highest_vibration_at_Γ_with_the_longitudinal_shift_in_cm⁻¹": 688}, "structure": {"cell": {"a": 5.762, "b": 5.912, "c": 8.339}, "sites": [["Co", "4c", 0.25, 0.25, 0.25], ["Ga", "4a", 0, 0, 0], ["Ga", "4e", 0, 0.25, 0.634], ["O", "8h", 0, 0.0052, 0.2355], ["O", "8i", 0.2349, 0.25, 0.9983]], "relaxed_in": "r²SCAN+rVV10", "starting_structure": "a calculated one from the Alexandria database"}, "notes_on_the_results": {"notes": ["Perturbation theory here doesn't take r²SCAN+rVV10 with spin, so the crystal was relaxed again in PBEsol+U, with a U of 3.32 eV on Co. Its cell is then 1.1% larger, and its gap on the k-mesh is 1.04 eV. In our tests on other crystals, without a U, PBEsol's electronic permittivity was typically 10% above measurement, and more at narrow gaps.", "Electronic permittivity ε∞, with the ions held: 4.65 along a, 4.78 along b and 4.64 along c, with a mean of 4.69. Well below the gap and above the vibrations, the mean gives a refractive index of 2.167, and the birefringence is 0.032.", "Born charges in e, as means over directions: Co +2.06 (principal values +1.79, +2.18 and +2.20), Ga1 +3.25, Ga2 +3.06, O1 −2.06 (principal values −2.53, −1.90 and −1.76), O2 −2.12 (principal values −2.66, −1.94 and −1.76).", "Static permittivity, with the ions free and the cell held: 12.3 along a, 11.5 along b and 10.4 along c, with a mean of 11.4. Of the 6.69 that the ions add to the mean, 1.49 comes from the vibration at 368 cm⁻¹ (kinetic energy 63% O and 33% Co), 1.42 from that at 380 cm⁻¹ (64% O and 35% Ga) and 1.23 from that at 390 cm⁻¹ (70% O, 19% Co and 11% Ga). The lowest vibration that adds 0.1 or more is at 145 cm⁻¹ (67% Ga and 25% Co), and adds 0.10. The polar vibrations' mean frequency, weighted by what each adds and taken over inverse squares, is 323 cm⁻¹. That leaves out those under 145 cm⁻¹, which together add only 0.10.", "Optical vibrations at Γ, without the longitudinal shift, run from 136 to 688 cm⁻¹, and number 39. The lowest one's kinetic energy is 67% Ga and 26% Co, and the highest one's 100% O. With the field that a long polar wave brings, the polar vibrations reach 686 cm⁻¹ at most, so the highest frequency is still the 688 of one that isn't polar."]}, "run_times": {"this_calculation": ["Our DFT code, PBEsol+U single point, 2 runs (28 atoms, 36 k-points, spin-polarised): 21 to 77 s each on 4 vCPUs.", "Our DFT code, PBEsol+U single point (28 atoms, 150 k-points, spin-polarised): 28 s on 16 vCPUs (AMD EPYC).", "Our DFT code, PBEsol+U search for the lowest filling of the orbitals (28 atoms, 8 k-points, spin-polarised, light settings): 1.8 min on 4 vCPUs (Intel Xeon).", "Our DFT code, PBEsol+U relaxation (28 atoms, 36 k-points, spin-polarised, 7 steps): 45 s on 16 vCPUs (AMD EPYC).", "Our DFT code, PBEsol+U single point with band energies, 2 runs (28 atoms, 150 k-points, spin-polarised): 43 s (bands at 72 k-points) and 47 s (bands at 4 k-points) on 16 vCPUs.", "Our DFT code, PBEsol+U DFPT Γ-point phonons, permittivity and Born charges with their ground state (28 atoms, 90 k-points, 360-point k-mesh for the field's response in a reduced basis, spin-polarised): 47 min on 16 vCPUs (AMD EPYC).", "Together these used 14 vCPU-hours."]}}